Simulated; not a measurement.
{"formula": "Ba6Au2HI3", "space_group": "C2/m", "property": "plasma frequency and Fermi velocity", "method": {"name": "r²SCAN+rVV10", "program": "The DFT code and BoltzTraP2 26.3.1", "known_error": "In our tests on 28 metals, its plasma frequencies missed the measured ones by 13% in the median and were mostly too high, most of all in the magnets Fe and FeSn, at 1.7 and 2.6 times the measured."}, "notes": ["BoltzTraP2 interpolated the bands from 7310 irreducible k-points. The sums over the Fermi surface are at 300 K, without spin–orbit coupling. The plasma frequency is Drude's, unscreened. All electrons are taken to have one mean free path λ, which isn't calculated. Correlations that make electrons heavier are left out."], "caution": "Some of these results are doubtful; see the notes after them.", "structure": {"cell": {"a": 7.866, "b": 13.619, "c": 9.068, "beta": 106.78}, "sites": [["Ba", "4i", 0.2555, 0, 0.7935], ["Ba", "8j", 0.23, 0.1618, 0.2044], ["Au", "4g", 0, 0.3337, 0], ["H", "2a", 0, 0, 0], ["I", "2d", 0, 0.5, 0.5], ["I", "4h", 0, 0.1693, 0.5]], "relaxed_in": "r²SCAN+rVV10", "starting_structure": "a calculated one from the Alexandria database"}, "values": {"plasma_frequency_eV": 0.52, "rms_fermi_velocity_1e5_m_per_s": 2.39, "resistivity_times_mean_free_path_1e-16_ohm_m2": 463, "lowest_plasma_frequency_eV": 0.29, "highest_plasma_frequency_eV": 0.62, "resistivity_times_mean_free_path_along_best_axis_1e-16_ohm_m2": 329, "resistivity_times_mean_free_path_along_worst_axis_1e-16_ohm_m2": null}, "ground_state": {"method": "r²SCAN+rVV10", "program": "dft", "energy_above_hull_meV_per_atom": 44, "magnetic_order": "none"}, "notes_on_the_results": {"notes": ["The plasma frequency is 0.62 eV at 8° from a, 0.58 along b and 0.29 at 8° from the normal to the ab plane, with a root mean square of 0.52. On their own k-mesh, these sums have 0.071 states per eV and atom at the Fermi level.", "The resistivity times λ is 329 × 10⁻¹⁶ Ω m² at 6° from a, 378 along b and 1200 at 6° from the normal to the ab plane, with a harmonic mean of 463. A product of over 999 isn't given as a value, since it is only rough, and the k-mesh's noise can make it far too low.", "In this method it has few carriers, whose number rests on a slight overlap of the bands, so these figures are only rough.", "The remaining notes are on the crystal's structure and ground state.", "The ground state's bands, in r²SCAN+rVV10, touch or overlap only slightly, and that functional can close a real gap."]}, "run_times": {"this_property": ["r²SCAN+rVV10 single point with band energies, 16 runs (12 atoms, 100 k-points): from 20 s (bands at 144 k-points) to 2.5 min (bands at 1,314 k-points) on 16 vCPUs (Intel Xeon), summing to 22 min.", "BoltzTraP2, band interpolation and Boltzmann transport, 5 runs (12 atoms): from 2 s (6 bands, 55 irreducible k-points) to 33 s (7 bands, 2,628 irreducible k-points) on 4 vCPUs (AMD EPYC), summing to 47 s.", "BoltzTraP2, band interpolation and Boltzmann transport (12 atoms, 7 bands, 7,310 irreducible k-points): 2.1 min on 32 vCPUs (AMD EPYC).", "Together these used 7.0 vCPU-hours."]}}